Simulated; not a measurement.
{"formula": "Fe6NiP4", "space_group": "P-6m2", "property": "electric field gradients and quadrupole couplings", "method": {"name": "r²SCAN", "program": "our DFT code", "known_error": "In our tests on 74 crystals, none a known magnet or with a U, 83 quadrupole couplings lay typically 10% from the measured ones, but small ones can be far off, and in four salts with nearly degenerate d orbitals Fe's Mössbauer splittings were mostly 1.6 to 3 times too large."}, "notes": ["The gradients are for atoms at rest. Vzz is the tensor's principal value of largest size. A coupling is the size of eQVzz/h, for the isotope's tabulated quadrupole moment Q (Stone, IAEA, INDC(NDS)-0833, 2021). A site's number counts its element's sites in the structure's order.", "The gradient at Ni is less sure than the known error says. In our repeats of gradients over 0.3 × 10²¹ V/m² that passed our other checks, our DFT code's and VASP's sizes differed by over a quarter at 17 of 48 sites of Ni and 12 of 44 of Ir, against 4% of all others.", "The remaining notes are on the crystal's structure and ground state.", "r²SCAN puts the magnetic metals Cr, Fe and Co too low in energy beside many of their compounds, so one that has been made can seem unstable, most of all where that element is among its competing phases.", "r²SCAN can give a metal moments that are too large, or that the real one lacks, and can choose the wrong order."], "caution": "The crystal's structure or ground state is in some doubt; see the notes after the results.", "values": {"sites": {"Fe1": {"Vzz_1e21_V_per_m2": -5.26, "asymmetry": 0.68}, "Fe2": {"Vzz_1e21_V_per_m2": -2.92, "asymmetry": 0.29}, "Ni": {"Vzz_1e21_V_per_m2": 3.91, "asymmetry": 0.13, "Vzz_axis": "along c", "isotope": "61Ni", "quadrupole_coupling_size_MHz": 15.3, "highest_NQR_line_MHz": 7.69}, "P1": {"Vzz_1e21_V_per_m2": -1.57, "asymmetry": 0.43}, "P2": {"Vzz_1e21_V_per_m2": -4.79, "asymmetry": 0.35}}}, "structure": {"cell": {"a": 6.764, "c": 3.165}, "sites": [["Fe", "3j", 0.5385, 0.4615, 0], ["Fe", "3k", 0.1972, 0.8028, 0.5], ["Ni", "1a", 0, 0, 0], ["P", "1c", "1/3", "2/3", 0], ["P", "3k", 0.8312, 0.1688, 0.5]], "relaxed_in": "r²SCAN", "starting_structure": "a calculated one from the Alexandria database"}, "ground_state": {"method": "r²SCAN", "program": "our DFT code", "energy_above_hull_meV_per_atom": 107, "magnetic_order": "antiferromagnetic", "kind_of_order_is_decided_in_this_method": false}, "notes_on_the_results": {"notes": ["By Löwdin's projections, Ni's d orbitals hold 8.89 electrons, and dxy + dx²−y² − (dxz + dyz)/2 − dz² is +0.12, with z along the axis of Vzz. These counts move charge from anions to cations, so they compare only between sites with like neighbours, and to about 0.03 electron. A positive imbalance makes Vzz more positive, but uneven p orbitals, which aren't counted, often outweigh it.", "At Fe1, Fe2, P1 and P2, a coarser mesh of k-points may change the gradient by up to a quarter, or by 0.04 × 10²¹ V/m² where it is small.", "The gradients are those of the magnetic state, whose order, uneven filling of the orbitals or slight distortion can give a site a gradient or an asymmetry that the structure's symmetry forbids. Where it makes a site's atoms differ, the largest is given. Vzz runs from −5.26 to −3.41 at Fe1, from −2.92 to +2.13 at Fe2 and from −4.79 to −4.27 at P2. An NQR line leaves out the hyperfine field of that order, which would split it.", "The remaining notes are on the crystal's structure and ground state.", "The magnetic order is undecided, since the lowest states are too close to rank with confidence.", "In its magnetic order, a distortion strains the crystal by up to 0.6% and shifts atoms by up to 0.07 Å, which is averaged out in the structure that is given."]}, "run_times": {"this_property": ["Our DFT code, r²SCAN single point with electric field gradients, 2 runs (22 atoms, spin-polarised): 80 s (330 k-points) and 2.3 min (728 k-points) on 16 vCPUs (AMD EPYC).", "Our DFT code, r²SCAN single point (22 atoms, 512 k-points, spin-polarised): 3.0 min on 16 vCPUs (AMD EPYC).", "Together these used 1.8 vCPU-hours."]}}